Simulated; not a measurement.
{"formula": "Cr23C6", "space_group": "Fm-3m", "property": "magnetic ordering temperature, exchange couplings and magnons", "method": {"name": "r²SCAN linear response, with a classical Monte Carlo", "program": "The DFT code and UppASD 6.0.2"}, "notes": ["The spins are turned slightly, with all the electrons free to relax, and the energy is mapped on E = −Σ J e·e over pairs of unit vectors, so a positive J favours parallel spins.", "The model leaves out anisotropy, which can hold a collinear order against a small gain.", "The Curie–Weiss temperature is much rougher than an ordering temperature, and can have the wrong sign where couplings compete.", "A coupling's neighbours are the number of such pairs that an atom of its first site has, on average.", "An element's sites are numbered as they come in the structure.", "The remaining notes are on the crystal's structure and ground state.", "r²SCAN puts the magnetic metals Cr, Fe and Co too low in energy beside many of their compounds, so one that has been made can seem unstable, most of all where that element is among its competing phases.", "r²SCAN can give a metal moments that are too large, or that the real one lacks, and can choose the wrong order."], "caution": "Some of these results are doubtful; see the notes after them.", "values": {"curie_temperature_K": null, "mean_field_temperature_K": null, "curie_weiss_temperature_K": -2720, "model_keeps_the_order": false, "magnon_bandwidth_meV": null, "mean_spins_with_what_they_induce_μB": {"Cr1": 2.61, "Cr2": 2.3, "Cr3": 1.91, "Cr4": 1.47}, "chief_couplings": [{"pair": "Cr4–Cr4", "distance_Å": 2.42, "neighbours": 1, "spins": "opposed", "J_meV": {"from": -134.8, "to": -82.9}}, {"pair": "Cr4–Cr4", "distance_Å": 2.58, "neighbours": 4, "spins": "67% opposed", "J_meV": {"from": -70.5, "to": -17.0}}, {"pair": "Cr2–Cr3", "distance_Å": 2.46, "neighbours": 4, "spins": "opposed", "J_meV": -223.7}, {"pair": "Cr3–Cr3", "distance_Å": 2.52, "neighbours": 3, "spins": "opposed", "J_meV": {"from": -91.7, "to": -63.6}}, {"pair": "Cr1–Cr4", "distance_Å": 2.58, "neighbours": 12, "spins": "half opposed", "J_meV": {"from": -66.0, "to": -22.3}}, {"pair": "Cr3–Cr4", "distance_Å": 2.66, "neighbours": 6, "spins": "half opposed", "J_meV": {"from": -48.5, "to": -3.7}}]}, "structure": {"cell": {"a": 10.715}, "sites": [["Cr", "4a", 0, 0, 0], ["Cr", "8c", 0.25, 0.25, 0.25], ["Cr", "32f", 0.3824, 0.3824, 0.3824], ["Cr", "48h", 0, 0.17, 0.17], ["C", "24e", 0.2733, 0, 0]], "relaxed_in": "r²SCAN", "starting_structure": "a measured one from the Crystallography Open Database"}, "ground_state": {"method": "r²SCAN", "program": "dft", "energy_above_hull_meV_per_atom": 95, "magnetic_order": "ferrimagnetic", "kind_of_order_is_decided_in_this_method": false}, "notes_on_the_results": {"notes": ["In this calculation it is a metal. Its k-mesh is coarser than usual, since the response on the usual one is too large for what a run is given here, so the couplings are less well converged.", "All of one atom's couplings add up to: Cr1 +124, Cr2 +876, Cr3 +562, Cr4 +252 meV. In such a sum each counts as positive where it favours this order. The model fades them out between 7 and 14 Å, and each sum is of the faded ones, though the chief couplings are given whole. Pairs that the crystal's symmetry relates have different couplings in this order, which no Heisenberg model on a rigid lattice would give. One cause may be that the order strains the cell, so that the pairs' lengths differ from those listed by up to 0.07 Å. The couplings are therefore averaged, and then add up to: Cr1 +31.6, Cr2 +819, Cr3 +516, Cr4 +160 meV. In the model, parallel spins lie 503 meV per spin above this order, with the structure held.", "Cooled in UppASD, the model ends in a spiral or canted state, 12 meV per spin below this order. That gain is 6.5% of the cooled state's energy. In that state the Cr4–Cr4 pairs at 2.58 Å that are parallel in this order have a mean cosine of −0.54, and the Cr3–Cr4 pairs at 2.66 Å that are parallel in this order have a mean cosine of 0.00. That is for the averaged couplings. With those that were calculated, a small turn lowers this order's energy.", "In a classical Monte Carlo (UppASD) the cooled state orders at 1260 K, against 2300 K in mean field. Since that state isn't the collinear order that was calculated, neither of its temperatures is given as a value. Couplings from small turns may not hold so far from the calculated order, so they suggest only that turning some spins would lower it. In a ferrimagnet the Curie–Weiss temperature describes only the susceptibility far above the transition, and says little about the transition itself.", "The response is on a k-mesh of 210 points, with a smearing of 0.1 eV.", "The remaining notes are on the crystal's structure and ground state.", "The magnetic order is undecided, since most of the net moment is that of Cr spins, alone or in chains or layers, on which the other spins' couplings largely cancel, and no order was obtained that differs only in that these alternate.", "In its magnetic order, a distortion strains the crystal by up to 0.3% and shifts atoms by up to 0.07 Å, which is averaged out in the structure that is given."]}, "run_times": {"this_property": ["r²SCAN single point (29 atoms, 48 k-points, spin-polarised, light settings): 1.7 min on 16 vCPUs (AMD EPYC).", "r²SCAN single point with exchange couplings (29 atoms, 210 k-points, spin-polarised): 49 min on 60 vCPUs (Intel Xeon).", "UppASD, classical Heisenberg Monte Carlo temperature scan with the model's ground state (23 spins and 9,706 couplings per cell, supercells of some thousands of spins): 11 min on 2 vCPUs (AMD EPYC).", "Together these used 50 vCPU-hours."]}}